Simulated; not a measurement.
{"formula": "Yb", "space_group": "Fm-3m", "property": "the elastic constants, and the bulk, shear and Young's moduli, in a hybrid", "method": {"name": "small strains in a hybrid, starting from the crystal as relaxed in r²SCAN0", "program": "dft", "run_in": "r²SCAN0", "in_general": "The crystal is strained slightly along each independent direction, in the hybrid that relaxed it and its own magnetic order. Each cell's atoms are relaxed on a coarse k-mesh, and r²SCAN's change of stress on a fine one corrects for that, except in a magnetic or correlated insulator, or where a strain nearly closes r²SCAN's gap. The moduli are Hill's means at 0 K. The DFT code relaxes the crystal and each strained cell's atoms, and gives the stresses. Our own scripts combine them and fit the constants."}, "caution": "Some of these results are doubtful; see the notes after them.", "values": {"bulk_modulus_in_GPa": null, "shear_modulus_in_GPa": null, "Young's_modulus_in_GPa": null}, "structure": {"cell": {"a": 5.58}, "sites": [["Yb", "4a", 0, 0, 0]], "relaxed_in": "r²SCAN0", "starting_structure": "a measured one from the Crystallography Open Database"}, "notes_on_the_results": {"notes": ["There are no reliable elastic constants in r²SCAN0. The stiffness against some strain depends too strongly on the k-mesh. With 1,331 k-points on the coarse mesh in place of 1,024, the bulk and shear moduli are 12.5 and 5.1 GPa.", "A linear fit to the stresses all the same gives, in GPa, C₁₁ = 14.2, C₁₂ = 9.9, C₄₄ = −1.3 (atoms relaxed under strains of about 2%). By those the crystal would be mechanically unstable. These numbers may be far off, and don't count as results."]}, "run_times": {"this_calculation": ["r²SCAN relaxation in a fixed cell for the elastic constants (1 atom, 21×21×21 k-mesh, 1 step): 11 s on 4 vCPUs (Intel Xeon).", "r²SCAN relaxation in a fixed cell for the elastic constants, 2 runs (1 atom, 21×21×21 k-mesh, 1 step): 12 to 15 s each on 16 vCPUs.", "r²SCAN0 relaxation in a fixed cell for the elastic constants, 2 runs (1 atom, 1,024 k-points, 1 step): 91 to 96 s each on 16 vCPUs (Intel Xeon).", "r²SCAN single point for the elastic constants, 6 runs (1 atom): from 10 s (1,024 k-points) to 42 s (21×21×21 k-mesh) on 4 vCPUs (Intel Xeon), summing to 2.1 min.", "r²SCAN0 single point for the elastic constants, 2 runs (1 atom, 11×11×11 k-mesh): 58 to 96 s each on 16 vCPUs (Intel Xeon).", "Together these used 1.8 vCPU-hours."]}}